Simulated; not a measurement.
{"formula": "In2TeS4", "space_group": "I4/m", "property": "surface energy and band edges", "of": {"face": "(1 0 1)", "termination": "S, with In at 0.37 Å, S at 0.71 Å and Te at 1.61 Å beneath it as cut"}, "method": {"name": "r²SCAN+rVV10 on a slab, with HSE06 for the band edges that are marked so", "program": "dft", "known_error": "In our tests on ten faces, ionisation energies were on average 0.4 eV off in HSE06 and 0.8 in r²SCAN, and up to 1.1 and 1.7 too low (MgO), and seven faces' affinities 0.3 and 0.4 eV off on average, and up to 0.9 and 1.2; the surface energy is untested."}, "notes": ["The band edges are the crystal's own, and leave out the face's states in the gap.", "The cut breaks 5.5 In–S (2.50 Å) bonds per nm², for the two new faces together.", "The slab is bare and stoichiometric. A learned potential (PET-OMat) chose its cut and starting positions, from which r²SCAN+rVV10 relaxed it, with its middle held. A reconstruction may have been missed.", "The values leave out spin–orbit coupling.", "The remaining notes are on the crystal's structure and ground state.", "The gap in r²SCAN+rVV10 is typically 20 to 30% too narrow, by our tests."], "caution": "Some of these results are doubtful; see the notes after them.", "structure": {"cell": {"a": 7.276, "c": 6.757}, "sites": [["In", "4d", 0, 0.5, 0.25], ["Te", "2a", 0, 0, 0], ["S", "8h", 0.1811, 0.3242, 0]], "relaxed_in": "r²SCAN+rVV10", "starting_structure": "a calculated one from the Alexandria database", "slab": {"atoms": 35, "thickness_A": 24.8, "surface_cell": {"a": 6.16, "b": 6.16, "gamma": 107.5}}}, "values": {"surface_energy_J_per_m2": 0.49, "ionisation_energy_eV": 6.1, "electron_affinity_eV": 4.26, "ionisation_energy_hse06_eV": 6.44, "electron_affinity_hse06_eV": 4.05, "gap_at_face_eV": 1.73, "filled_surface_states_above_valence_top_eV": 0.11, "tensile_surface_stress_averaged_over_directions_N_per_m": -0.5, "outer_atoms_move_out_from_slab_middle_A": {"S": 0.22}}, "ground_state": {"method": "r²SCAN+rVV10", "program": "dft", "energy_above_hull_meV_per_atom": 48, "magnetic_order": "none"}, "notes_on_the_results": {"notes": ["Relaxing forms new In–S bonds of 2.69 Å in place of severed ones.", "It moves In atoms by up to 1.1 Å, so the values are of a face that has rearranged, and may no longer end as it was cut."]}, "run_times": {"this_property": ["The learned potential PET-OMat, first guess at the structure, which DFT may not use (7 atoms): 12 s on 4 vCPUs (AMD EPYC).", "The learned potential PET-OMat, screening and relaxations of candidate slabs, 3 runs (at most 128 atoms): from 47 s (1 face) to 3.9 min (13 faces) on 16 vCPUs, summing to 5.6 min.", "r²SCAN+rVV10 relaxation in a fixed cell, 6 runs (cell with vacuum): from 15 s (21 atoms, 9 k-points, 7 steps) to 53 s (42 atoms, 6 k-points, 6 steps) on 16 vCPUs (AMD EPYC), summing to 3.6 min.", "r²SCAN+rVV10 single point, 7 runs (cell with vacuum): from 11 s (28 atoms, 9 k-points) to 22 s (35 atoms, 16 k-points) on 16 vCPUs (AMD EPYC), summing to 1.9 min.", "r²SCAN+rVV10 single point, 5 runs: from 6 s (7 atoms, 63 k-points) to 14 s (28 atoms, 4 k-points, cell with vacuum) on 4 vCPUs (AMD EPYC), summing to 41 s.", "r²SCAN+rVV10 single point with band energies, 3 runs (cell with vacuum): from 32 s (42 atoms, 9 k-points, bands at 16 k-points) to 47 s (56 atoms, 6 k-points, bands at 14 k-points) on 16 vCPUs (AMD EPYC), summing to 1.9 min.", "r²SCAN+rVV10 single point with band energies, 2 runs (7 atoms, bands at 1 k-point): 4 s (4×4×4 k-mesh) and 4 s (45 k-points) on 4 vCPUs (AMD EPYC).", "HSE06 single point with band energies (7 atoms, 4×4×4 k-mesh, bands at 6 k-points): 15 s on 16 vCPUs (AMD EPYC).", "HSE06 single point, 3 runs (4 k-points, cell with vacuum): from 4.1 min (21 atoms) to 21 min (42 atoms) on 16 vCPUs (AMD EPYC), summing to 29 min.", "Together these used 11 vCPU-hours.", "These runs were for 3 cuts of its faces together."]}}